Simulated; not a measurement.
{"formula": "Hf2Fe5GaB2", "space_group": "Pbam", "property": "magnetic moments under pressure", "method": {"name": "r²SCAN, from cells of slightly less and more volume with the shape and atoms relaxed, at 0 K", "program": "dft", "known_error": "In our tests of r²SCAN on three strongly magnetic metals, the net moment's fall with pressure was within 12% of the measured one in two of them, but three times too small in YFe₂, and in 29 crystals whose d ln m/d ln V was 1 or more, another meta-GGA found no magnetic order in half, and typically differed by a factor of two in the rest."}, "notes": ["The values leave out spin–orbit coupling.", "The remaining notes are on the crystal's structure and ground state.", "r²SCAN puts the magnetic metals Cr, Fe and Co too low in energy beside many of their compounds, so one that has been made can seem unstable, most of all where that element is among its competing phases.", "r²SCAN can give a metal moments that are too large, or that the real one lacks, and can choose the wrong order."], "caution": "Some of these results are doubtful; see the notes after them.", "values": {"log_moment_slope_with_log_volume": 2.54, "hydrostatic_bulk_modulus_GPa": 159}, "structure": {"cell": {"a": 8.508, "b": 8.865, "c": 3.132}, "sites": [["Hf", "4g", 0.1888, 0.1618, 0], ["Fe", "2b", 0, 0, 0.5], ["Fe", "4h", 0.0484, 0.7181, 0.5], ["Fe", "4h", 0.2216, 0.4179, 0.5], ["Ga", "2c", 0, 0.5, 0], ["B", "4g", 0.1115, 0.8738, 0]], "relaxed_in": "r²SCAN", "starting_structure": "a calculated one from the Alexandria database"}, "ground_state": {"method": "r²SCAN", "program": "dft", "energy_above_hull_meV_per_atom": 157, "magnetic_order": "antiferromagnetic", "kind_of_order_is_decided_in_this_method": false}, "notes_on_the_results": {"notes": ["With 2% less and more volume (steps of 0.02 in ln V), and the shape and atoms relaxed, in the same magnetic order, the pressure changes by +3.33 and −3.02 GPa, which is a bulk modulus of 159 GPa. Each 1% of volume changes a by 0.28%, b by 0.31% and c by 0.41%.", "The integral of the spin density's size, which is 1.01 μB per atom, changes by −5.13% when squeezed and by +5.04% when stretched, so d ln m/d ln V is 2.54.", "Its elastic constants didn't settle whether the structure is mechanically stable, and these results are for it with its symmetry kept.", "The remaining notes are on the crystal's structure and ground state.", "The crystal's relaxation began in space group P4/mbm with 20 atoms in the primitive cell, and didn't keep that symmetry.", "The magnetic order is undecided, since the lowest states are too close to rank with confidence.", "Against the structure on which the magnetic orders were first compared, the lowest one's relaxation strains the crystal by up to 3.0% and shifts atoms by up to 0.16 Å."]}, "run_times": {"this_property": ["r²SCAN relaxation in a fixed cell, 8 runs (20 atoms, 352 k-points, spin-polarised): from 61 s (2 steps) to 5.8 min (5 steps) on 16 vCPUs, summing to 31 min."]}}